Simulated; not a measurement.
{"formula": "YBr3", "space_group": "R-3", "property": "band gap", "method": {"name": "HSE06, without phonons or spin–orbit coupling, but for the values that name the coupling", "program": "dft", "known_error": "In our tests on ten ionic halides to which it gave 4 to 6 eV, HSE06 was 1.1 to 2.6 eV narrower than the measured band gap."}, "notes": ["The change that spin–orbit coupling makes to the gap is from HSE06 made self-consistent with it.", "Coordinates of k are in the reciprocal axes of the conventional cell."], "structure": {"cell": {"a": 7.064, "c": 18.998}, "sites": [["Y", "6c", 0, 0, 0.1663], ["Br", "18f", 0.0009, 0.3501, 0.4163]], "relaxed_in": "r²SCAN+rVV10", "starting_structure": "a calculated one from the Materials Cloud three-dimensional crystals database, as copied in the data set Massive Atomic Diversity"}, "values": {"band_gap_eV": 4.96, "gap_type": "indirect", "valence_top_at": "Γ", "conduction_bottom_at": "zone-boundary point k = (0, 0.5, 1)", "least_direct_gap_eV": 5.22, "least_direct_gap_at": "zone-boundary point k = (0, 0.5, 1)", "band_gap_with_spin_orbit_eV": 4.83, "least_direct_gap_with_spin_orbit_eV": 5.14}, "ground_state": {"method": "r²SCAN+rVV10", "program": "dft", "energy_above_hull_meV_per_atom": 0, "band_gap_eV": 4.23, "magnetic_order": "none"}, "run_times": {"this_property": ["HSE06 single point with band energies (8 atoms, 25 k-points, bands at 3 k-points): 9 s on 16 vCPUs (AMD EPYC).", "r²SCAN+SOC single point with band energies (8 atoms, 3×3×3 k-mesh, with a search for the band edges over many further k-points): 7 s on 16 vCPUs (AMD EPYC).", "HSE06+SOC single point with band energies (8 atoms, 25 k-points, bands at 2 k-points): 54 s on 16 vCPUs (AMD EPYC).", "r²SCAN single point, 2 runs (8 atoms): 6 s (50 k-points) and 7 s (162 k-points) on 4 vCPUs (AMD EPYC).", "r²SCAN single point with band energies, 2 runs (8 atoms, 50 k-points): 6 s (bands at 41 k-points) and 8 s (bands at 34 k-points) on 4 vCPUs (AMD EPYC).", "Together these used 20 vCPU-minutes."]}}